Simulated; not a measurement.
{"material": "Nb₆C₅ on 3C-SiC(110)", "family": "contacts to silicon carbide", "design": {"semiconductor": "3C-SiC", "face": "(110)", "contact": "Nb6C5"}, "name": "Nb₆C₅ on 3C-SiC(110)", "semiconductor": "3C-SiC", "semiconductor_face": "(110)", "contact": "Nb6C5", "contact_structure": "relaxed from COD 1536531", "contact_space_group": "C2/m", "spin": "none, so any magnetic order is left out", "terminating_element": null, "segregated_element": null, "method": "Periodic cells of alternating semiconductor and contact, each with two interfaces and its own orientation of the contact, which takes the strain. The learned potential PET-MAD chose each cell's endings and arrangement. Our DFT code then relaxed all but the semiconductor's middle in r²SCAN (PAW, 480 eV). A barrier joins r²SCAN's Fermi level to the bulk's HSE06 band edges through the electrostatic potential in that middle, with spin–orbit coupling in the valence edge. It and the interface energy are means of the cell's two interfaces. The interface energy is against the bulk semiconductor and the strained contact, whose strain energy is the learned potential's, at the chemical potentials given, which are in the middle of any range that is left free, and against the pure element for any added atoms. That with no reservoir has each cell at the potentials that favour it least, of those that the two crystals allow. A relaxation has settled once its forces are under 0.12 eV/Å and the next step promises under 0.03 eV, or once they are under 0.35 eV/Å and two steps have gained under 0.03 eV.", "check_against_measurements": {"summary": "This method failed its comparison with measurements on such contacts. Against 8 published barriers of cleanly laid or reacted contacts on bare 6H-SiC, it was 0.39 eV off (root mean square), and 0.18 eV too high on average. Seven more, on oxygen-covered 3C-SiC, were 0.71 eV too low. Over all 15, the difference between two contacts was 0.51 eV off, which is worse than the 0.41 eV of predicting none, and had the right sign in only 12 of 23 pairs that differ by 0.2 eV or more. Most compounds, and interface energies, are unchecked. The calculated gaps are 0.11 to 0.14 eV under the measured ones in Hara's thesis (Kyoto University). So these values are this method's, and aren't known to be a real contact's.", "properties": {}}, "notes": ["with one cell, the barrier is that of the arrangement found, and another search could give a different one", "every interface is clean and at 0 K; the search lets the outer 3 to 4 Å of each crystal mix, which for a reactive metal can take up most or all of the contact, as that may be only 11 Å thick", "the search is short and can miss the lowest arrangement, and the barriers have no image lowering or band bending", "the k-mesh is shifted to leave out the zone's centre, so states at a band's very edge aren't sampled; a negative barrier means that the Fermi level lies in the band, and its size is rough", "VASP supplied the band edges' small steps from the k-mesh to the true extrema, and the spin–orbit shift"], "electron_barrier_eV": 0.59, "hole_barrier_eV": 1.63, "hse06_band_gap_eV": 2.22, "interface_energy_J_per_m2": 2.04, "interface_energy_with_no_reservoir_J_per_m2": 2.11, "values_are": "means over the cells", "cells_without_a_result": 0, "barrier_standard_error_eV": 0.27, "barrier_standard_error_is": "from the 0.27 eV by which such a contact's cells usually scatter", "chemical_potentials_against_the_elements_eV": {"Si": -0.36, "C": -0.36, "Nb": -1.08}, "cells": [{"contact_face": "(010)", "contact_strains_percent": [-2.5, -2.9], "area_angstrom2": 26.8, "formula": "C38Nb16Si24", "electron_barrier_eV": 0.59, "hole_barrier_eV": 1.63, "interface_energy_J_per_m2": 2.04, "k_mesh": [6, 6, 1], "largest_force_eV_per_angstrom": 0.08, "relaxation_settled": true, "thickest_mixed_layer_angstrom": 0.0, "contact_atoms": 30, "contact_atoms_over_3.6_angstrom_from_the_semiconductors": 18, "structure_from_the_learned_potential": {"lattice_angstrom": [[3.079, 4.354, 0.0], [-3.079, 4.354, 0.0], [-0.004, -0.004, 31.825]], "species": ["C", "Nb", "Nb", "C", "C", "Nb", "Nb", "Nb", "Nb", "C", "C", "C", "C", "Si", "Si", "Si", "Si", "C", "C", "Si", "C", "Si", "C", "Si", "C", "Si", "C", "Si", "C", "Si", "C", "Si", "C", "Si", "C", "Si", "C", "Si", "C", "Si", "C", "Si", "C", "Si", "C", "Si", "C", "Si", "C", "Si", "C", "C", "C", "Si", "Si", "Si", "Si", "C", "C", "C", "C", "Nb", "Nb", "Nb", "Nb", "C", "C", "Nb", "Nb", "C", "C", "C", "Nb", "Nb", "Nb", "Nb", "C", "C"], "cartesian_positions_angstrom": [[1.538, 5.976, -13.498], [1.534, 3.886, -13.482], [-1.538, 3.708, -13.482], [0.001, 8.158, -11.897], [-0.006, 3.804, -11.892], [0.037, 5.979, -11.798], [-0.044, 1.626, -11.798], [1.537, 3.796, -10.385], [-1.542, 3.846, -10.372], [1.537, 5.937, -10.226], [-1.542, 5.939, -10.198], [0.002, 7.636, -8.478], [-0.002, 3.282, -8.478], [-1.54, 2.158, -8.433], [-1.54, 6.514, -8.419], [0.0, 4.345, -6.952], [0.001, -0.009, -6.951], [1.54, 5.428, -6.921], [-1.539, 5.428, -6.911], [-1.539, 6.535, -5.38], [0.0, 7.621, -5.392], [-1.539, 2.18, -5.384], [0.0, 3.268, -5.392], [-3.079, 4.354, -3.848], [-1.539, 5.442, -3.848], [0.0, 4.354, -3.848], [1.539, 5.442, -3.848], [-1.539, 6.531, -2.309], [0.0, 7.619, -2.309], [-1.539, 2.177, -2.309], [0.0, 3.265, -2.309], [-3.079, 4.354, -0.77], [-1.539, 5.442, -0.77], [0.0, 4.354, -0.77], [1.539, 5.442, -0.77], [-1.539, 6.531, 0.77], [0.0, 7.619, 0.77], [-1.539, 2.177, 0.77], [0.0, 3.265, 0.77], [-3.079, 4.354, 2.309], [-1.539, 5.442, 2.309], [0.0, 4.354, 2.309], [1.539, 5.442, 2.309], [-1.539, 6.531, 3.848], [0.0, 7.619, 3.848], [-1.539, 2.177, 3.848], [0.0, 3.265, 3.848], [-3.078, 4.358, 5.38], [-1.538, 5.443, 5.39], [0.001, 4.355, 5.385], [1.539, 5.443, 5.391], [0.001, 7.602, 6.909], [0.001, 3.248, 6.92], [-1.538, 2.166, 6.952], [1.541, 2.166, 6.952], [-3.077, 4.335, 8.419], [0.001, 4.333, 8.434], [1.539, 5.454, 8.475], [-1.536, 5.456, 8.475], [-0.002, 8.117, 10.198], [-0.003, 3.761, 10.226], [-0.006, 6.022, 10.373], [-0.005, 1.616, 10.386], [1.491, 3.8, 11.795], [-1.505, 3.798, 11.794], [1.532, 5.976, 11.89], [-1.54, 5.977, 11.897], [-0.001, 5.881, 13.481], [-0.008, 1.707, 13.484], [-0.004, 3.796, 13.497], [-1.544, 5.972, 15.085], [1.534, 5.972, 15.112], [1.498, 3.774, 15.178], [-1.508, 3.819, 15.179], [-0.042, 1.597, 16.646], [0.031, 5.993, 16.646], [-0.005, 3.794, 16.714], [-0.005, 8.148, 16.74]]}, "structure_relaxed_in_r2scan": {"lattice_angstrom": [[3.079, 4.354, 0.0], [-3.079, 4.354, 0.0], [-0.004, -0.007, 31.807]], "species": ["C", "Nb", "Nb", "C", "C", "Nb", "Nb", "Nb", "Nb", "C", "C", "C", "C", "Si", "Si", "Si", "Si", "C", "C", "Si", "C", "Si", "C", "Si", "C", "Si", "C", "Si", "C", "Si", "C", "Si", "C", "Si", "C", "Si", "C", "Si", "C", "Si", "C", "Si", "C", "Si", "C", "Si", "C", "Si", "C", "Si", "C", "C", "C", "Si", "Si", "Si", "Si", "C", "C", "C", "C", "Nb", "Nb", "Nb", "Nb", "C", "C", "Nb", "Nb", "C", "C", "C", "Nb", "Nb", "Nb", "Nb", "C", "C"], "cartesian_positions_angstrom": [[1.536, 5.983, -13.499], [1.532, 3.907, -13.47], [-1.538, 3.706, -13.461], [0.001, 8.163, -11.899], [-0.007, 3.81, -11.893], [0.019, 5.977, -11.804], [-0.025, 1.617, -11.804], [1.535, 3.772, -10.386], [-1.541, 3.851, -10.363], [1.537, 5.939, -10.235], [-1.541, 5.944, -10.203], [0.002, 7.631, -8.471], [-0.004, 3.278, -8.473], [-1.541, 2.153, -8.429], [-1.54, 6.514, -8.409], [-0.001, 4.347, -6.948], [0.0, -0.008, -6.947], [1.539, 5.424, -6.919], [-1.54, 5.426, -6.91], [-1.54, 6.536, -5.38], [-0.0, 7.619, -5.389], [-1.539, 2.181, -5.384], [-0.0, 3.266, -5.39], [-3.079, 4.354, -3.848], [-1.539, 5.442, -3.848], [0.0, 4.354, -3.848], [1.539, 5.442, -3.848], [-1.539, 6.531, -2.309], [0.0, 7.619, -2.309], [-1.539, 2.177, -2.309], [0.0, 3.265, -2.309], [-3.079, 4.354, -0.77], [-1.539, 5.442, -0.77], [0.0, 4.354, -0.77], [1.539, 5.442, -0.77], [-1.539, 6.531, 0.77], [0.0, 7.619, 0.77], [-1.539, 2.177, 0.77], [0.0, 3.265, 0.77], [-3.079, 4.354, 2.309], [-1.539, 5.442, 2.309], [0.0, 4.354, 2.309], [1.539, 5.442, 2.309], [-1.539, 6.531, 3.848], [0.0, 7.619, 3.848], [-1.539, 2.177, 3.848], [0.0, 3.265, 3.848], [-3.08, 4.358, 5.381], [-1.54, 5.441, 5.39], [-0.001, 4.357, 5.385], [1.538, 5.442, 5.391], [-0.003, 7.602, 6.912], [-0.002, 3.246, 6.92], [-1.542, 2.168, 6.949], [1.537, 2.167, 6.948], [-3.082, 4.335, 8.411], [-0.004, 4.328, 8.431], [1.532, 5.453, 8.476], [-1.539, 5.452, 8.474], [-0.005, 8.119, 10.206], [-0.005, 3.76, 10.238], [-0.005, 6.025, 10.366], [-0.007, 1.593, 10.389], [1.511, 3.791, 11.806], [-1.524, 3.796, 11.807], [1.529, 5.983, 11.896], [-1.542, 5.983, 11.902], [-0.002, 5.877, 13.465], [-0.01, 1.725, 13.473], [-0.006, 3.8, 13.503], [-1.547, 5.979, 15.066], [1.534, 5.98, 15.092], [1.5, 3.778, 15.18], [-1.512, 3.826, 15.18], [-0.039, 1.601, 16.631], [0.027, 6.003, 16.631], [-0.005, 3.803, 16.72], [-0.007, 8.156, 16.745]]}}], "notes_on_the_results": {"notes": ["the search could add or remove atoms at the chemical potentials given, as if from a reservoir, and the interface energy includes what that gained; had the two crystals been their only source, with pure elements left over, the same cells would give 2.11 J/m², or less if those elements reacted in turn"]}, "run_times": ["structure search with the learned potential PET-MAD (78 atoms): 525 s on 16 vCPUs (AMD EPYC).", "r²SCAN relaxation in our DFT code (78 atoms): 71 s on 16 vCPUs (Intel Xeon).", "r²SCAN single point in our DFT code (78 atoms): 139 s on 16 vCPUs (Intel Xeon)."]}